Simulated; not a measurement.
{"property": "migration barrier, by several methods", "host": "SiC", "host_structure": "4H", "defect": "interstitial Zn", "charge": 0, "unpaired_electrons": 0, "definition": "The highest point of the lowest path that was found on which the guest can travel without end in at least one direction, counted from the defect's lowest form (a form is a relaxed local minimum), at a fixed charge and spin. As for diffusion in equilibrium, the path needn't pass through that form, though a guest that starts there has to get out of it first. The guest may take a host atom's site while that atom stays beside it (within 3.3 Å for the lowest form, unless the path has a lower one, and about 4.7 Å on the way, or 0.3 Å more in the larger cell). It leaves out the energy to form the defect, and any trapping at others. That path is r²SCAN's, for travel within the (0 0 1) plane. A rough first look in r²SCAN tried the charges +2 and 0. This one was taken as the lowest of those over part of the gap. It needn't be the stable one at a given Fermi level.", "in_every_method": "The structures are r²SCAN's, in fixed supercells on the host's r²SCAN lattice, and the other methods' values are at those. A method shares the doubts of those that it builds on. There is no zero-point, thermal or spin–orbit term, and the two functionals have no added dispersion term. The values are for supercells with no spin polarisation, and a state with opposite moments on two parts of the defect can be lower.", "check_against_measurements": "Only the two functionals were set against measurements of anything like this defect. The search can miss a lower form or path, which no later method would mend, and a measured barrier can include trapping or be along a harder direction.", "methods": [{"method": "r²SCAN", "program": "dft", "how": "Plane-wave PAW DFT, on the host's r²SCAN lattice, with the supercell fixed and all atoms free. Forms were relaxed from many starts and joined by climbing-image elastic bands, in r²SCAN at 420 eV, in 96 sites with one mean-value k-point. The search then went on from its low forms and hops in 400 sites with one mean-value k-point. In all it took 118 relaxations and 102 bands in r²SCAN. r²SCAN's barrier is from single points on the deciding structures, at 520 eV with 2×2×2 k-points. Those runs were made earlier, and aren't among the times below.", "known_error": "It missed 10 loosely measured barriers of interstitials, most in nitrides, by 0.43 eV on average (at worst 1.15 too low).", "barrier_eV": 0.77}, {"method": "HSE06", "program": "dft", "how": "r²SCAN's value, plus the change from r²SCAN to HSE06 in self-consistent single points, in 96 sites at 520 eV with one mean-value k-point.", "known_error": "With its own structures it did about as well as r²SCAN on those.", "barrier_eV": 0.86}, {"method": "RPA+ on r²SCAN's orbitals", "program": "dft", "how": "r²SCAN's value, plus the change from r²SCAN to exact exchange with random-phase correlation and a local short-range correction, evaluated once on r²SCAN's orbitals. That is for the whole cell of 96 sites at 500 eV, without the cores' correlation, at the one k-point (½, ½, 0).", "known_error": "It wasn't checked on this sort of defect, and was no nearer than r²SCAN to other guests' measured barriers. Another k-point moved its change by up to 0.24 eV in a test with a small gap, and by 0.03 or less in four others.", "doubts": ["Some of these results are doubtful; see the notes after them."], "barrier_eV": 0.73, "each_run_with_its_scf": ["10.0 minutes on 32 vCPUs, with 18 GiB", "10.4 minutes on 32 vCPUs, with 18 GiB"], "notes_on_the_results": {"doubts": ["r²SCAN's own value at that k-point differs by 0.40 eV from that with the cell's usual sampling, so the defect's levels disperse or its state differs."]}}, {"method": "RPA+ on HSE06's orbitals", "program": "dft", "how": "HSE06's value, plus the change from HSE06 to exact exchange with random-phase correlation and a local short-range correction, evaluated once on HSE06's orbitals. That is for the whole cell of 96 sites at 500 eV, without the cores' correlation, at the one k-point (½, ½, 0).", "known_error": "It wasn't checked on this sort of defect, and was no nearer than r²SCAN to other guests' measured barriers. Other k-points moved its change by up to 0.05 eV in five hops in Si and Ge.", "doubts": ["Some of these results are doubtful; see the notes after them."], "barrier_eV": 0.72, "each_run_with_its_scf": ["12.5 minutes on 32 vCPUs, with 22 GiB", "12.2 minutes on 32 vCPUs, with 22 GiB"], "notes_on_the_results": {"doubts": ["HSE06's own value at that k-point differs by 0.41 eV from that with the cell's usual sampling, so the defect's levels disperse or its state differs."]}}, {"method": "CCSD(T) embedded in RPA+", "program": "dft", "how": "The value in RPA+ on HSE06's orbitals, plus the change when coupled cluster with singles, doubles and perturbative triples replaces it for 60 electrons on and around 1 Zn, 9 Si and 6 C, in the same cell and at the same k-point. It keeps about 8 to 11 virtual natural orbitals for each occupied one, with an MP2 correction for more. The rest of the crystal stays in RPA+.", "known_error": "It wasn't checked on this sort of defect, and was no nearer than r²SCAN to other guests' measured barriers. A larger region or more virtual orbitals moved it by up to 0.03 eV in five simple closed-shell hops.", "doubts": ["Some of these results are doubtful; see the notes after them."], "barrier_eV": 0.67, "each_run_with_its_scf_and_rpa": ["33.7 minutes on 32 vCPUs, with 40 GiB", "38.0 minutes on 32 vCPUs, with 40 GiB"], "notes_on_the_results": {"doubts": ["The region's orbitals weren't clearly set apart from the rest in both structures, so the two regions may not be alike."]}}], "warnings_in_those_runs": {"correlation_precision": "With these settings, the correlated method runs partly below double precision."}, "structures": {"about": "r²SCAN's places in the smaller cell, in Å, of the atoms near the change, at the minimum and then at the saddle, where like atoms are paired by nearness. The saddle needn't lie beside the minimum, so the arrows needn't show a single hop, and an atom's periodic image may be nearer to the guest than the place that is shown. A star marks CCSD(T)'s region.", "unit_cell_ang": [[3.078, 0.0, 0.0], [-1.539, 2.665, 0.0], [0.0, 0.0, 10.077]], "supercell_ang": [[0.0, 0.0, 10.077], [0.0, 10.661, 0.0], [-9.233, -5.33, 0.0]], "atoms": ["Zn* 0.00 0.00 0.00 → 0.41 -1.53 -1.63", "Si* 1.66 0.96 -1.27 → 0.27 0.26 -0.08", "C* 1.94 -0.79 -0.87 → 1.83 -0.71 -0.63", "C* 0.28 2.08 -0.87 → 0.25 1.95 -0.83", "C* 0.25 0.14 1.90 → 0.23 0.16 1.75", "C* 3.28 1.89 -0.81 → 3.33 1.93 -0.82", "C* -1.47 -0.85 -0.91 → -1.29 -0.72 -0.82", "C* 0.23 -3.38 -0.83 → 0.26 -3.41 -0.82", "Si* 1.82 -0.75 -2.83 → 1.84 -0.72 -3.12", "Si* -1.33 -0.77 -2.74 → -1.37 -0.71 -2.81", "Si* 0.23 -3.40 -2.73 → 0.23 -3.49 -2.81", "Si* 0.25 1.95 -2.82 → 0.23 1.92 -2.74", "Si* 1.77 3.01 -0.11 → 1.80 2.83 -0.20", "Si* 3.49 0.03 -0.11 → 3.36 0.17 -0.18", "Si* 1.78 -2.53 -0.19 → 1.89 -2.55 -0.08", "Si* 3.27 1.89 -2.79 → 3.33 1.93 -2.72", "C 0.19 0.12 -3.39 → 0.19 0.19 -3.43", "C 1.79 -2.55 -3.37 → 1.80 -2.60 -3.42", "Si -1.34 -2.53 -0.22 → -1.36 -2.55 -0.16", "C -1.31 -2.54 -3.36 → -1.33 -2.55 -3.39", "Si -2.86 0.11 -0.22 → -2.84 0.16 -0.20", "C 3.38 0.11 -3.42 → 3.40 0.18 -3.37", "C 1.79 2.88 -3.41 → 1.78 2.80 -3.35", "Si 0.24 -1.63 2.35 → 0.24 -1.64 2.33", "Si -1.30 1.03 2.35 → -1.32 1.05 2.34", "Si 1.77 1.03 2.34 → 1.80 1.04 2.33", "Si -1.30 2.81 -0.19 → -1.29 2.82 -0.21", "C -1.30 -2.52 1.68 → -1.30 -2.53 1.70", "C -2.83 0.14 1.68 → -2.84 0.15 1.68"]}, "run_times": ["r²SCAN single point, in the DFT code, 2 runs (97 atoms): 9 s each on 16 vCPUs (AMD EPYC).", "HSE06 single point, in the DFT code, 2 runs (97 atoms): 30 to 41 s each on 16 vCPUs (AMD EPYC).", "RPA+ single point on r²SCAN's orbitals, in the DFT code, 2 runs (97 atoms): 603 to 628 s each on 32 vCPUs (AMD EPYC).", "RPA+ single point on HSE06's orbitals, in the DFT code, 2 runs (97 atoms): 736 to 753 s each on 32 vCPUs (AMD EPYC).", "CCSD(T) within RPA+ single point on HSE06's orbitals, in the DFT code, 2 runs (97 atoms): 2,025 to 2,281 s each on 32 vCPUs (AMD EPYC)."]}